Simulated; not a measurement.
{"formula": "NaPa2Cl11", "space_group": "Ibam", "property": "orbital make-up of the electronic states", "method": {"name": "r²SCAN+rVV10, with Löwdin's projections of the states", "program": "our DFT code", "known_error": "In our tests on 61 crystals, our DFT code and VASP agreed within 0.05 eV on a centre and 1 point on a share nine times in ten, but another choice of orbitals often changes a share by 10 to 60% of itself, and typically moves a centre by 0.1 eV, or by 0.3 for an early metal's d and 0.7 for a metal's p."}, "notes": ["Our DFT code projects the states on free atoms' orbitals, made orthogonal by Löwdin's method, and our own script averages over energy, so counts and shares are approximate.", "A shell's centre is the mean energy of the middle 80% of its filled states, over all its element's atoms, and its marks are the means around their 10% and 90% points. Its count includes its share of the bonds, so a formally empty shell has one too.", "Energies are from the valence-band top, and states are counted down to −12 eV, or −17 for Pa 6d and Cl 3p. A shell may have gaps between its marks, so its centre is a mean and needn't be a level. Weight in a distant band can pull a mark far out, and the centre too.", "In reality the 5f states of Pa are much changed by spin–orbit coupling and by correlation, which are left out, so their figures are only a rough guide.", "The shares of the highest filled and the lowest empty state are means over any states that are degenerate with them. Those within 0.3 eV can differ, since a flatter band nearby can outweigh that state.", "The rest of the states lies in shells that aren't named, such as most elements' outer s, or in no orbital, as between the atoms. Most metals' empty p shells aren't projected on, so their neighbours' counts and shares take in part of that weight.", "The d shell of Pa is wide enough to take in part of the neighbours' states, so its weight in the filled states can be too high.", "The remaining notes are on the crystal's structure and ground state.", "Few compounds of Pa have been made, so a missing competing phase is likelier than usual.", "Where empty 5f levels set the gap, that in r²SCAN+rVV10 can be far narrower than a hybrid functional's, and we haven't tested it against measurement.", "With spin–orbit coupling a gap in r²SCAN+rVV10 is usually too narrow, so it needn't be nearer the real one than the gap without."], "structure": {"cell": {"a": 10.806, "b": 13.603, "c": 13.22}, "sites": [["Na", "4a", 0, 0, 0.25], ["Pa", "8j", 0.2308, 0.4216, 0], ["Cl", "4d", 0.5, 0, 0], ["Cl", "8j", 0.0577, 0.8464, 0], ["Cl", "16k", 0.1584, 0.3117, 0.1397], ["Cl", "16k", 0.2048, 0.0501, 0.1314]], "relaxed_in": "r²SCAN+rVV10", "starting_structure": "a calculated one from the Alexandria database"}, "values": {"filled_shells": {"Pa 6d": {"electrons_per_atom": 2.5, "centre_eV": null, "lower_mark_eV": null, "upper_mark_eV": -1.5}, "Pa 5f": {"electrons_per_atom": 1.6, "centre_eV": -1.13, "lower_mark_eV": -1.8, "upper_mark_eV": -0.6}, "Cl 3p": {"electrons_per_atom": 5.2, "centre_eV": -1.36, "lower_mark_eV": -2.6, "upper_mark_eV": -0.4}}, "shares_within_0.3_eV_of_the_valence_band_top_percent": {"Cl 3p": 98, "Pa 5f": 1}, "shares_within_0.3_eV_of_the_conduction_band_bottom_percent": {"Pa 5f": 95, "Cl 3p": 4, "Pa 6d": 1, "the rest": 1}, "shares_of_the_highest_filled_state_percent": {"Cl 3p": 100}, "shares_of_the_lowest_empty_state_percent": {"Pa 5f": 99}}, "ground_state": {"method": "r²SCAN+rVV10", "program": "our DFT code", "energy_above_hull_meV_per_atom": 70, "magnetic_order": "none"}, "notes_on_the_results": {"notes": ["Part of Pa 6d lies far down, among the s bands, which pull its lower mark down to −13.8 eV, and can pull its centre too, which comes out at −4.44 eV, so neither is given as a value."]}, "run_times": {"this_property": ["Our DFT code, r²SCAN+rVV10 single point with density of states (28 atoms, 3×3×3 k-mesh, 7×7×7 k-mesh for the density of states): 1.9 min on 16 vCPUs (Intel Xeon)."]}}